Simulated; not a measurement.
{"material": "HfO2 with N on 3.12% of the anion sites and compensating vacancies on 1.56% of the O sites, as a (111) film at +2% biaxial strain", "wanted": "its permittivity, stiffness and piezoelectric constants", "series": ["Fluorite oxides with 2 N on anion sites and 1 anion vacancy, in a cell of 32 formula units, as a (111) film at +2% strain: the host changes", "HfO2 with 2 N on anion sites and 1 anion vacancy, in a cell of 32 formula units, as a (111) film: the strain changes"], "method": "Plane-wave PAW DFT in our DFT code, at 0 K, in a neutral periodic cell of 32 formula units, Hf32O61N2, with a smooth cutoff centred at 570 eV (510 in HSE06). Structures were searched with the learned potential PET-MAD, and relaxed on the forces of r²SCAN+rVV10. Vacancies and guest anions are on the lowest sites that a search of each stress-free phase found. The search for the tetragonal phase leans against forms in which Hf and Zr lose their eighth bond, so such a form can lie lower. The film is a bulk cell with no surfaces, whose plane is held at this strain from the same composition's stress-free polar phase (positive is tensile). It can stretch and shear out of that plane. The other phases are clamped to that plane, each in the lowest of the orientations that fit it best. One that wasn't found may last in an orientation that fits less well. Values in r²SCAN, PBEsol and LDA are each relaxed again in that functional, on its own lattice. Gaps are between the last filled and the first empty level on four k-points that include Γ, after a search for lower electronic states, and HSE06's are on the r²SCAN+rVV10 structures. Optical permittivities and Born charges are by perturbation theory, on k-points that our DFT code refines. The ions' harmonic response, the stiffness and the Berry phases are by finite differences on the k-point (¼, ¼, ¼).", "definitions": "Permittivities are relative and at fixed strain, stiffnesses are at fixed field, and piezoelectric constants are the proper ones. All are those of one domain, with no part from moving walls, hopping defects or a change of phase. Axes 1, 2 and 3 are x, y and z, which lie along or near each cell's a, b and c. In the polar phase a is the long axis, and c points along the polarisation as counted from the fluorite structure. The tetragonal phase has a cell like the fluorite's, and its fourfold axis is that of its largest shift, which is usually a. d33f is along the normal of the film, with the plane across it clamped. A mean is a third of the trace. Stiffnesses are the slopes of the stress in the strained state, and C13 is that of σ3. The effective polar frequency is that at which one vibration with all the Born charges' strength would give the ions' part of the permittivity. The shifts are means along axis 3, for a field or a strain along it, and linearity is tested only there. Coordinations are Hoppe's effective ones.", "known_errors": ["Mean errors of r²SCAN+rVV10 against measurements at room temperature, with marks that were set beforehand: monoclinic and polar fluorites' static permittivity, 17% on 4 values (mark 25%); bulk yttria-stabilised zirconia's static permittivity, 21% on 4 values (mark 20%) and 44% on 1 change with doping, which misses; doped tetragonal and cubic films' static permittivity, 41% on 6 values (mark 25%), which misses; yttria-stabilised zirconia's optical permittivity, 9% on 1 value (mark 10%).", "For HfO2 and its alloys alone, the sizes were off by these amounts: static permittivity −31 to +145% (8 values).", "For ZrO2 and its alloys alone, the sizes were off by these amounts: static permittivity −11 to +27% (6 values); optical permittivity +9% (1 value).", "Laboratories differ by up to about half on these permittivities. Stiffnesses, piezoelectric constants, strained films and uncompensated vacancies weren't checked against measurements.", "Against denser k-meshes, in one or two doped cells, the semilocal permittivities, stiffnesses and e33 moved by 0.2% at most, and the shears' e by under 2%, but the one k-point splits tetragonal HfO2's two equal principal values by up to 6%.", "In 16 polar cells VASP, along our DFT code's patterns of shifts, differed on average by 2.9% in the ions' part of ε33, 3.7% in e33 and 0.6% in C33.", "In 3 doped hafnias, the standard deviation between two or three quasi-random arrangements was 0 to 2% in the monoclinic phase's mean static permittivity, 1 to 5% in the polar one's, 18 to 39% in the tetragonal one's and 7 to 43% in e33.", "In 5 doped zirconias, the standard deviation between two or three quasi-random arrangements was 0 to 1% in the monoclinic phase's mean static permittivity, 1 to 10% in the polar one's, 2 to 7% in the tetragonal one's and 3 to 32% in e33."], "doubts": ["Some of these results are doubtful; see the notes after them."], "phases": {"polar orthorhombic (Pca2₁)": {"mean_static_permittivity": {"r²SCAN+rVV10": 23.2, "r²SCAN": 24.2, "PBEsol": 24.7, "LDA": 23.1}, "static_permittivity_normal_to_the_film": {"r²SCAN+rVV10": 21.2, "r²SCAN": 22.0, "PBEsol": 22.5, "LDA": 21.4}, "static_permittivity_11_22_33": {"r²SCAN+rVV10": [20.3, 24.4, 24.8], "r²SCAN": [20.8, 25.6, 26.3], "PBEsol": [21.7, 26.4, 26.0], "LDA": [20.6, 24.8, 24.0]}, "mean_optical_permittivity": {"r²SCAN+rVV10": 4.79, "r²SCAN": 4.76, "PBEsol": 5.2, "LDA": 5.23}, "e33_C_per_m2": {"r²SCAN+rVV10": -1.19, "r²SCAN": -1.26, "PBEsol": -1.15, "LDA": -1.13}, "e31_C_per_m2": {"r²SCAN+rVV10": -2.27, "r²SCAN": -2.86, "PBEsol": -2.24, "LDA": -1.69}, "e32_C_per_m2": {"r²SCAN+rVV10": -1.51, "r²SCAN": -1.66, "PBEsol": -1.49, "LDA": -1.34}, "e15_C_per_m2": {"r²SCAN+rVV10": -0.4, "r²SCAN": -0.53, "PBEsol": -0.4, "LDA": -0.27}, "e24_C_per_m2": {"r²SCAN+rVV10": 0.57, "r²SCAN": 0.54, "PBEsol": 0.62, "LDA": 0.67}, "d33f_pm_per_V": {"r²SCAN+rVV10": -0.53, "r²SCAN": -0.8, "PBEsol": -0.44, "LDA": -0.09}, "C11_C22_C33_GPa": {"r²SCAN+rVV10": [329, 390, 397], "r²SCAN": [288, 384, 392], "PBEsol": [315, 371, 379], "LDA": [365, 394, 398]}, "C23_C13_C12_GPa": {"r²SCAN+rVV10": [120, 87, 116], "r²SCAN": [115, 71, 99], "PBEsol": [117, 87, 113], "LDA": [128, 108, 136]}, "C44_C55_C66_GPa": {"r²SCAN+rVV10": [86, 73, 113], "r²SCAN": [84, 64, 107], "PBEsol": [80, 68, 107], "LDA": [85, 79, 117]}, "gap_eV": {"r²SCAN+rVV10": 3.79, "r²SCAN": 3.86, "PBEsol": 3.41, "LDA": 3.37, "HSE06": 4.77}, "lattice_constants_A": {"r²SCAN+rVV10": [5.285, 5.063, 5.09], "r²SCAN": [5.302, 5.075, 5.104], "PBEsol": [5.281, 5.061, 5.086], "LDA": [5.233, 5.021, 5.043]}, "what_explains_them_in_r²SCAN+rVV10": {"angles_deg": [91.5, 91.3, 91.2], "volume_per_cation_site_A3": 34.02, "density_g_per_cm3": 10.244, "by_element": {"Hf": {"coordination": 6.6, "bond_A": 2.141, "bader_charge_e": 2.72, "mean_born_charge_e": 5.15, "shift_against_O_pm_per_MV_per_cm": 0.84, "shift_against_O_pm_per_percent_of_strain": -0.93}, "O": {"coordination": 3.4, "bond_A": 2.142, "bader_charge_e": -1.37, "mean_born_charge_e": -2.6}, "N": {"coordination": 3.8, "bond_A": 2.127, "bader_charge_e": -1.74, "mean_born_charge_e": -3.04, "shift_against_O_pm_per_MV_per_cm": 0.35, "shift_against_O_pm_per_percent_of_strain": -0.64}}, "mean_stress_in_the_plane_GPa": 7.2, "anions'_mean_polar_shift_A": 0.255, "vacancies'_and_guest_anions'_sites": [{"what": "N", "bonded_sites": ["Hf", "Hf", "Hf", "Hf"], "nearest_vacancy_A": 4.3}, {"what": "anion vacancy", "bonded_sites": ["Hf", "Hf", "Hf"]}, {"what": "N", "bonded_sites": ["Hf", "Hf", "Hf", "Hf"], "nearest_vacancy_A": 2.5}], "effective_polar_frequency_per_cm": 289, "ions'_part_of_the_permittivity_33": {"linear": 20.1, "between fields of ±1 MV/cm": 20.1}, "with_the_ions_clamped": {"e33_C_per_m2": 0.57, "C33_GPa": 436}, "ions'_part_of_e33_C_per_m2": {"linear": -1.76, "between strains of ±0.5%": -1.76}}}, "tetragonal (P4₂/nmc)": {"orientation": "It has its fourfold axis at about 55° to the film's normal.", "mean_static_permittivity": {"r²SCAN+rVV10": 26.6, "r²SCAN": 27.7, "PBEsol": 28.3, "LDA": 26.8}, "static_permittivity_normal_to_the_film": {"r²SCAN+rVV10": 24.6, "r²SCAN": 25.5, "PBEsol": 26.1, "LDA": 24.6}, "static_permittivity's_principal_values": {"r²SCAN+rVV10": [20.0, 29.0, 30.8], "r²SCAN": [20.4, 30.1, 32.5], "PBEsol": [21.5, 30.7, 32.7], "LDA": [20.7, 28.7, 31.0]}, "mean_optical_permittivity": {"r²SCAN+rVV10": 4.8, "r²SCAN": 4.78, "PBEsol": 5.22, "LDA": 5.24}, "gap_eV": {"r²SCAN+rVV10": 4.45, "r²SCAN": 4.47, "PBEsol": 3.96, "LDA": 3.91, "HSE06": 5.47}, "lattice_constants_A": {"r²SCAN+rVV10": [5.182, 5.068, 5.103], "r²SCAN": [5.199, 5.08, 5.115], "PBEsol": [5.175, 5.067, 5.101], "LDA": [5.127, 5.026, 5.06]}, "share_of_Hf_and_Zr_with_eight_bonds_of_those_that_vacancies_allow": {"r²SCAN+rVV10": 0.25, "r²SCAN": 0.21, "PBEsol": 0.25, "LDA": 0.29}, "what_explains_them_in_r²SCAN+rVV10": {"angles_deg": [91.3, 92.4, 92.3], "volume_per_cation_site_A3": 33.44, "density_g_per_cm3": 10.422, "by_element": {"Hf": {"coordination": 6.6, "bond_A": 2.136, "bader_charge_e": 2.72, "mean_born_charge_e": 5.18, "shift_against_O_pm_per_MV_per_cm": 0.98}, "O": {"coordination": 3.4, "bond_A": 2.137, "bader_charge_e": -1.37, "mean_born_charge_e": -2.61}, "N": {"coordination": 3.8, "bond_A": 2.153, "bader_charge_e": -1.79, "mean_born_charge_e": -3.2, "shift_against_O_pm_per_MV_per_cm": 0.51}}, "mean_stress_in_the_plane_GPa": 2.5, "anions'_mean_tetragonal_shift_along_a_b_c_A": [0.28, 0.0, 0.02], "vacancies'_and_guest_anions'_sites": [{"what": "N", "bonded_sites": ["Hf", "Hf", "Hf", "Hf"], "nearest_vacancy_A": 5.1}, {"what": "anion vacancy", "bonded_sites": ["Hf", "Hf", "Hf", "Hf"]}, {"what": "N", "bonded_sites": ["Hf", "Hf", "Hf", "Hf"], "nearest_vacancy_A": 2.6}], "effective_polar_frequency_per_cm": 267, "ions'_part_of_the_permittivity_33": {"linear": 24.0, "between fields of ±1 MV/cm": 24.1}}}, "monoclinic (P2₁/c)": {"orientation": "It has its long axis (when stress-free) at about 55° to the film's normal, its twofold axis at about 55° to the film's normal and the normal within its obtuse angle.", "mean_static_permittivity": {"r²SCAN+rVV10": 18.2, "r²SCAN": 18.6, "PBEsol": 19.2, "LDA": 18.3}, "static_permittivity_normal_to_the_film": {"r²SCAN+rVV10": 18.9, "r²SCAN": 19.2, "PBEsol": 19.7, "LDA": 18.8}, "static_permittivity's_principal_values": {"r²SCAN+rVV10": [15.5, 19.1, 20.1], "r²SCAN": [15.5, 19.6, 20.6], "PBEsol": [16.1, 20.3, 21.2], "LDA": [15.6, 19.4, 20.1]}, "mean_optical_permittivity": {"r²SCAN+rVV10": 4.78, "r²SCAN": 4.74, "PBEsol": 5.18, "LDA": 5.21}, "gap_eV": {"r²SCAN+rVV10": 3.77, "r²SCAN": 3.89, "PBEsol": 3.38, "LDA": 3.3, "HSE06": 4.77}, "lattice_constants_A": {"r²SCAN+rVV10": [5.107, 5.297, 4.941], "r²SCAN": [5.128, 5.307, 4.955], "PBEsol": [5.106, 5.299, 4.936], "LDA": [5.056, 5.26, 4.893]}, "what_explains_them_in_r²SCAN+rVV10": {"angles_deg": [90.4, 95.2, 90.5], "volume_per_cation_site_A3": 33.28, "density_g_per_cm3": 10.472, "by_element": {"Hf": {"coordination": 6.6, "bond_A": 2.122, "bader_charge_e": 2.7, "mean_born_charge_e": 5.12, "shift_against_O_pm_per_MV_per_cm": 0.52}, "N": {"coordination": 3.8, "bond_A": 2.109, "bader_charge_e": -1.73, "mean_born_charge_e": -3.06, "shift_against_O_pm_per_MV_per_cm": 0.14}, "O": {"coordination": 3.4, "bond_A": 2.12, "bader_charge_e": -1.36, "mean_born_charge_e": -2.58}}, "mean_stress_in_the_plane_GPa": -3.0, "vacancies'_and_guest_anions'_sites": [{"what": "N", "bonded_sites": ["Hf", "Hf", "Hf", "Hf"], "nearest_vacancy_A": 3.9}, {"what": "N", "bonded_sites": ["Hf", "Hf", "Hf", "Hf"], "nearest_vacancy_A": 2.5}, {"what": "anion vacancy", "bonded_sites": ["Hf", "Hf", "Hf"]}], "effective_polar_frequency_per_cm": 342, "ions'_part_of_the_permittivity_33": {"linear": 14.0, "between fields of ±1 MV/cm": 14.0}}}}, "changes": {"from": "HfO2 with N on 3.12% of the anion sites and compensating vacancies on 1.56% of the O sites, as a (111) film at 0% biaxial strain", "the polar phase's static permittivity normal to the film": {"r²SCAN+rVV10": 0.4, "r²SCAN": 0.6, "PBEsol": 0.4, "LDA": 0.4, "methods_agree_on_the_sign": "yes"}, "the polar phase's e33, in C/m²": {"r²SCAN+rVV10": -0.06, "r²SCAN": -0.24, "PBEsol": -0.07, "LDA": 0.07, "methods_agree_on_the_sign": "no"}, "the polar phase's d33 with its plane clamped, in pm/V": {"r²SCAN+rVV10": 0.88, "r²SCAN": 0.81, "PBEsol": 0.95, "LDA": 1.01, "methods_agree_on_the_sign": "yes"}, "the tetragonal phase's static permittivity normal to the film, with its fourfold axis at about 55° to the film's normal": {"r²SCAN+rVV10": -8.8, "r²SCAN": -8.9, "PBEsol": -7.6, "LDA": -7.8, "methods_agree_on_the_sign": "yes", "note": "In at least one method the other case's tetragonal cell is far from its pure phase."}}, "r²SCAN+rVV10_structure_of_the_polar_phase": {"cell_A": [[10.568, -0.117, -0.148], [-0.096, 10.124, -0.148], [-0.096, -0.117, 10.179]], "fractional_positions": {"Hf": "0.9845 0.9891 0.0015; 0.9830 0.9898 0.4996; 0.0162 0.7595 0.7488; 0.0160 0.7584 0.2488; 0.9835 0.4898 0.0007; 0.9806 0.4899 0.4999; 0.0105 0.2532 0.7461; 0.0166 0.2553 0.2453; 0.7657 0.9944 0.7519; 0.7661 0.9923 0.2499; 0.7316 0.7574 0.0000; 0.7336 0.7606 0.4995; 0.7663 0.4953 0.7533; 0.7683 0.4945 0.2525; 0.7360 0.2568 0.0002; 0.7321 0.2587 0.5044; 0.4839 0.9915 0.0001; 0.4864 0.9923 0.4997; 0.5284 0.7796 0.7322; 0.5135 0.7560 0.2473; 0.4872 0.4775 0.0180; 0.4824 0.4887 0.5019; 0.5123 0.2670 0.7535; 0.5184 0.2547 0.2540; 0.2684 0.9939 0.7505; 0.2678 0.9934 0.2487; 0.2367 0.7572 0.0026; 0.2356 0.7590 0.5025; 0.2516 0.4850 0.7446; 0.2646 0.4927 0.2522; 0.2384 0.2624 0.9935; 0.2339 0.2537 0.4982", "O": "0.8636 0.8544 0.8743; 0.8892 0.8586 0.6254; 0.8619 0.8590 0.3742; 0.8854 0.8566 0.1257; 0.9322 0.5958 0.8265; 0.8193 0.5949 0.5759; 0.9329 0.5953 0.3265; 0.8175 0.5914 0.0725; 0.8622 0.3579 0.8751; 0.8822 0.3602 0.6270; 0.8608 0.3584 0.3761; 0.8870 0.3586 0.1260; 0.9360 0.0913 0.8270; 0.8213 0.0968 0.5757; 0.9343 0.0924 0.3225; 0.8195 0.0915 0.0728; 0.6202 0.9000 0.8785; 0.6125 0.8933 0.3704; 0.6352 0.8917 0.1240; 0.6654 0.6546 0.8224; 0.5714 0.6567 0.5704; 0.6806 0.6582 0.3185; 0.5660 0.6584 0.0685; 0.6186 0.3967 0.8836; 0.6313 0.3976 0.6309; 0.6135 0.3934 0.3801; 0.6365 0.3899 0.1315; 0.6820 0.1624 0.8210; 0.5650 0.1661 0.5693; 0.6833 0.1572 0.3246; 0.5705 0.1585 0.0746; 0.3692 0.8524 0.8720; 0.3826 0.8623 0.6221; 0.3622 0.8568 0.3732; 0.3860 0.8608 0.1246; 0.3275 0.5995 0.5922; 0.4319 0.5925 0.3286; 0.3243 0.5958 0.0791; 0.3801 0.3556 0.6217; 0.3606 0.3588 0.3760; 0.3857 0.3523 0.1325; 0.4332 0.0960 0.8250; 0.3166 0.0910 0.5714; 0.4331 0.0924 0.3221; 0.3176 0.0925 0.0682; 0.1169 0.8927 0.8767; 0.1359 0.8923 0.6262; 0.1139 0.8921 0.3773; 0.1349 0.8929 0.1262; 0.1900 0.6551 0.8274; 0.0741 0.6538 0.5778; 0.1818 0.6565 0.3266; 0.0714 0.6576 0.0749; 0.1071 0.3908 0.8713; 0.1291 0.3890 0.6197; 0.1117 0.3931 0.3725; 0.1377 0.3948 0.1203; 0.1844 0.1617 0.8162; 0.0685 0.1568 0.5708; 0.1827 0.1576 0.3191; 0.0706 0.1592 0.0696", "N": "0.6347 0.8985 0.6228; 0.3691 0.3863 0.8734"}}, "notes_on_the_results": {"doubts": ["In every method the tetragonal cell has distorted with the cell's own period, and only 21 to 29% of the Hf and Zr that could have eight bonds keep them. That can halve its permittivity."]}, "run_times": ["one phase's search with PET-MAD, and its r²SCAN+rVV10 relaxations in our DFT code, 6 runs (95 atoms): 1,053 to 4,534 s each on 8 vCPUs (AMD EPYC).", "one phase's r²SCAN+rVV10 relaxations in our DFT code as a clamped film, with starts and steps from PET-MAD, 3 runs (95 atoms): 201 to 350 s each on 8 vCPUs (AMD EPYC, Intel Xeon).", "r²SCAN+rVV10 relaxations and responses to fields and strains, for 3 phases, in our DFT code (95 atoms): 5,235 s on 16 vCPUs (Intel Xeon).", "the phases relaxed again in r²SCAN, in our DFT code, with steps from PET-MAD (95 atoms): 370 s on 8 vCPUs (Intel Xeon).", "r²SCAN relaxations and responses to fields and strains, for 3 phases, in our DFT code (95 atoms): 1,837 s on 16 vCPUs (AMD EPYC).", "the phases relaxed again in PBEsol, in our DFT code, with steps from PET-MAD (95 atoms): 138 s on 8 vCPUs (AMD EPYC).", "PBEsol relaxations and responses to fields and strains, for 3 phases, in our DFT code (95 atoms): 1,904 s on 16 vCPUs (Intel Xeon).", "the phases relaxed again in LDA, in our DFT code, with steps from PET-MAD (95 atoms): 168 s on 8 vCPUs (AMD EPYC).", "LDA relaxations and responses to fields and strains, for 3 phases, in our DFT code (95 atoms): 1,679 s on 16 vCPUs (Intel Xeon).", "HSE06 single points in our DFT code, with a search for lower electronic states (95 atoms): 31 s on one H100."]}